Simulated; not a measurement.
{"title": "HF breaking the Si–Si dimer bond of (*Si)₂(*SiH)Si(CH₃), on Si(100)-(2×1), with one H on each dimer atom", "sort": "cleavage of a dimer bond", "process": "chemical etching, by neutral molecules or atoms in a vacuum, with no ions, light or solvent", "equation": "(*Si)₂(*SiH)Si(CH₃) + HF(g) → (*Si)₂SiF(CH₃) + *SiH₂", "notation": "A star marks an atom that is bound to the rest of the solid, a dot a dangling bond, and (g) one molecule or atom in the gas.", "surface": "Si(100)-(2×1), with one H on each dimer atom. On the reacting Si atom, CH₃ took the place of H.", "molecules": ["HF, hydrogen fluoride"], "series": [{"series": "A molecule breaks one of a surface atom's bonds (the proton's relay: none; the surface: Si(100)-(2×1), with one H on each dimer atom; the site: 1; the bond: to *SiH (a dimer bond); the atom's end groups: (CH₃); the atom's bonds to the solid: 3)", "what_changes": "the etchant", "here": "HF"}, {"series": "A molecule breaks one of a surface atom's bonds (the etchant: HF; the proton's relay: none; the surface: Si(100)-(2×1), with one H on each dimer atom; the site: 1; the bond: to *SiH (a dimer bond); the atom's bonds to the solid: 3)", "what_changes": "the atom's end groups", "here": "(CH₃)"}, {"series": "A molecule breaks one of a surface atom's bonds (the etchant: HF; the proton's relay: none; the atom's end groups: (CH₃); the atom's bonds to the solid: 3; the kind of bond: one to the solid)", "what_changes": "the surface and its site", "here": "Si(100)-(2×1), with one H on each dimer atom; site 1; (*Si)₂(*SiH)Si(CH₃); bond to *SiH (a dimer bond)"}], "method": {"slab": "The slab was cut from the bulk crystal, with 7 atomic layers and an H-capped back. The lowest 2 layers and their H are held. For this record DFT relaxed all but the 32 held atoms of the slab's 83 (Si₅₆CH₂₆), in a periodic cell of 10.87 by 10.87 Å at 90° (1.18 nm²) that is 25 Å high. The cell's sides and the held atoms' places were set beforehand, with our DFT code, another plane-wave PAW code.", "dft": "Plane-wave PAW DFT in VASP 6.6.1, with a cutoff of 500 eV, a 2×2 mesh of k-points shifted from Γ by 0.5 and 0.5 of a step, Gaussian smearing of 0.01 eV and a dipole correction. Each gas is one molecule in a box, at the same cutoff. The PAW datasets are VASP's C_GW_new, F_GW_new, H_GW and Si, whose projectors are applied in real space on slabs. Structures were converged on r²SCAN+rVV10's own forces, to 0.03 eV/Å unless a doubt says otherwise, by our optimiser, in which a learned potential only chooses the next point. Each energy is then a single point from a fresh start, with its total moment held at a whole number. Where a closed shell on a slab had orbitals that polarise easily, or a narrow gap, a start with opposed moments was tried too, and a triplet if that won, if the gap was narrow or, in r²SCAN+rVV10, if one atom had filled and empty levels close together. A molecule with a small gap was tried at other total moments. Other methods began from r²SCAN+rVV10's moments, and on a slab kept an open shell's total. The lowest state is given, and that search can miss a lower one. The values in HSE06-D3(BJ), rev-vdW-DF2 and RPBE are such single points on r²SCAN+rVV10's structures, and not those methods' own minima or saddles. RPBE has no dispersion term, so can put a state that dispersion binds, as it does a large adsorbed molecule, far too high. Short launches in RPBE start each run, seed its spins, and print the charges of r²SCAN+rVV10's orbitals, which they then hold still. Their energies and forces, of which VASP can warn, aren't used. HSE06's exact exchange is on VASP's coarser grid (PRECFOCK = Fast), which by an estimate puts about 1% of such cases off by 0.02 to 0.05 eV, or over 10% of a small value.", "search": "Paths were searched with the potential PET-MAD (PET-MAD-S 1.6, learned from r²SCAN without spin), with D3(BJ) added. From 1 choice of reacting atoms it relaxed 95 poses with the bonds half made, tried to climb from 1 of them to saddles, and drove the bonds from 26 other starts, and found 1 path. 3 of the lowest paths were then tried in DFT. The record gives one that runs downhill from the gas if there is one, and otherwise the lowest, preferring those without side reactions. Each saddle has a negative curvature in DFT, and was followed down on both sides. A lower path, or another reaction altogether, may exist. Any barrier between the gas and the path's start wasn't searched for in DFT. Beside those counts, a second search from 22 new starts, with another learned potential, offered DFT two further paths. The path that is given came from it. The lowest product was also sought by a second search, from new starts.", "clusters": "A value “on a cluster” is the slab's in HSE06-D3(BJ), plus the named method's less HSE06-D3(BJ)'s on CH17FSi9, which is cut from each structure around the reacting atoms, with H on its 12 cut bonds. A gas is its own cluster. Those runs are PySCF's, all-electron and scalar-relativistic (X2C), with density fitting and no counterpoise correction. The functionals are in x2c-TZVPPall with added diffuse functions, and the VV10 and rVV10 terms are evaluated on densities that were converged without them. Whatever the cluster leaves out, such as most of a molecule's binding by dispersion, stays the hybrid's. As a test of the cut, the change from r²SCAN+rVV10 to HSE06-D3(BJ) in the barrier differs by 0.01 eV between cluster and slab, or 0% of that value. In six steps of deposition, ωB97M-V's values on a cluster lay a mean 0.07 eV (6%) from its values on the whole slab in our DFT code, mostly binding more, and 0.19 eV (25%) for one adsorption.", "zero_point_terms": "They are harmonic, from the vibrations of 13 atoms at and around the reacting bonds, with all the others held. DFT's are from central differences of 0.03 Å, which soften the turning of an X–H, so that a free H₂'s or HF's reads up to about 200i cm⁻¹. "}, "known_errors": ["Where 17 saddles from the same search were set against experiments, mostly for small molecules on silicon and metals, r²SCAN+rVV10's energy from the gas was off by 0.38 eV on average (70% of their mean size), and too low in 16. Against seven measured activation energies of eliminations from silanes, halodisilanes and germanes in the gas, r²SCAN+rVV10 with zero-point terms was off by 0.18 eV on average (8%), and missed our mark on the changes between like reactions (0.28 eV off, or about 100% of their mean size). On those molecules ωB97M-V (7%) and CCSD(T) (5%) met our marks. The highest step of one atom's removal didn't predict the measured activation energies of eight whole etches of Si and SiO₂, and missed our mark. Three of those, all by halogens or their atoms, had a stage for which no path to a stable product was found, and the other five were off by 0.8 eV on average (about 80%). These checks, and any counts of repeated searches, are from calculations in our DFT code, another code. The quickest 26 of 28 steps that were searched afresh in both codes had the same sort of outcome, though in one a search found only a part of the path. Their r²SCAN+rVV10 barriers and other energies differed by a mean 0.018 eV (under 2%), and by at most 0.05 eV but for two reaction energies (0.13 and 0.28 eV), whose searches probably found different products. The other 2 weren't compared.", "In a random 44 steps with a whole barrier, a harder search from another seed moved that by a mean 0.04 eV (3%), and lowered no highest saddle by over 0.05 eV, but in two it found only a barrier 0.3 or 0.5 eV (5 or 48%) higher. Of eight with a partial or stray path, it lowered one by 1.05 eV (75% of those barriers' mean). Of 11 with no barrier, it gave a saddle in one. ", "Energies are electronic ones, extrapolated to no smearing, with no zero-point, thermal or entropy terms and no spin–orbit coupling. They hold for this slab and coverage, and the slab's size wasn't varied for this case."], "doubts": ["This is the flat monohydride, whereas a wafer that was last cleaned in HF is rougher and richer in H."], "reacting_bonds": {"mechanism_searched": "The reacting Si atom gains F, and the Si atom from which it parts gains H.", "site_and_mechanism": "directly", "bonds_to_form": ["Si49–F84", "Si52–H85"], "bonds_to_break": ["F84–H85", "Si49–Si52"]}, "outcome": "One saddle was found on the path.", "values": [{"quantity": "barrier", "definition": "The energy of the saddle less that of the path's start.", "eV": {"r²SCAN+rVV10": 1.56, "HSE06-D3(BJ)": 1.73, "rev-vdW-DF2": 1.46, "RPBE": 1.72, "ωB97M-V on a cluster": 1.72}, "agreement": "The slab's 3 methods with dispersion span 0.27 eV, or 17% of r²SCAN+rVV10's value.", "zero_point_term_to_add_eV": {"r²SCAN+rVV10": -0.13}}, {"quantity": "saddle's energy from the gas", "definition": "The energy of the saddle less that of the reactants apart. It's negative where the saddle lies below the gas's level.", "eV": {"r²SCAN+rVV10": 1.36, "HSE06-D3(BJ)": 1.56, "rev-vdW-DF2": 1.28, "RPBE": 1.72, "ωB97M-V on a cluster": 1.58}, "agreement": "The slab's 3 methods with dispersion agree on the sign, and span 0.28 eV, or 21% of r²SCAN+rVV10's value. RPBE, without dispersion, has the same sign as r²SCAN+rVV10.", "zero_point_term_to_add_eV": {"r²SCAN+rVV10": -0.08}}, {"quantity": "reverse barrier", "definition": "The energy of the saddle less that of the path's end.", "eV": {"r²SCAN+rVV10": 2.56, "HSE06-D3(BJ)": 2.58, "rev-vdW-DF2": 2.34, "RPBE": 2.29, "ωB97M-V on a cluster": 2.84}, "agreement": "The slab's 3 methods with dispersion span 0.24 eV, or 9% of r²SCAN+rVV10's value.", "zero_point_term_to_add_eV": {"r²SCAN+rVV10": -0.11}}, {"quantity": "adsorption energy", "definition": "The energy of the path's start less that of the reactants apart. It's negative where the gas binds, before it reacts. Only places near the reacting sites were searched.", "eV": {"r²SCAN+rVV10": -0.2, "HSE06-D3(BJ)": -0.17, "rev-vdW-DF2": -0.17, "RPBE": 0.01, "ωB97M-V on a cluster": -0.15}, "agreement": "The slab's 3 methods with dispersion agree on the sign, and span 0.03 eV, or 15% of r²SCAN+rVV10's value.", "zero_point_term_to_add_eV": {"r²SCAN+rVV10": 0.05}}, {"quantity": "reaction energy", "definition": "The energy of the path's end less that of the reactants apart. It's negative where the step releases energy. The product is the minimum in which this path ends, and may not be the lowest.", "eV": {"r²SCAN+rVV10": -1.2, "HSE06-D3(BJ)": -1.02, "rev-vdW-DF2": -1.06, "RPBE": -0.57, "ωB97M-V on a cluster": -1.27}, "agreement": "The slab's 3 methods with dispersion agree on the sign, and span 0.18 eV, or 15% of r²SCAN+rVV10's value. RPBE, without dispersion, has the same sign as r²SCAN+rVV10.", "zero_point_term_to_add_eV": {"r²SCAN+rVV10": 0.03}}], "rate_constants": {"about": "log₁₀ of rates in s⁻¹ over one saddle at one site, by harmonic transition-state theory. Each takes its method's energies, and r²SCAN+rVV10's quantum vibrations of the atoms that the zero-point terms cover, with those under 50 cm⁻¹ raised to that. The spread is that of the methods with dispersion. It isn't the whole error, since tunnelling, other paths, anharmonic motion and the other atoms' entropy are left out. None is given where a barrier is too low for the theory, or from a molecule that the method binds by under 3kT. They haven't been checked against measurements, and aren't rates of growth or etching.", "tables": [{"of": "From the gas over the saddle. It's for a free site and an ideal gas at 1 Torr, and holds while adsorbed molecules mostly desorb again. None is given where they would mostly fill the site.", "rates": [{"celsius": 25, "log10_per_second": {"r²SCAN+rVV10": -18.5, "HSE06-D3(BJ)": -21.9, "rev-vdW-DF2": -17.2, "RPBE": -24.7, "ωB97M-V on a cluster": -22.2}, "spread_in_decades": 5.0}, {"celsius": 250, "log10_per_second": {"r²SCAN+rVV10": -9.3, "HSE06-D3(BJ)": -11.2, "rev-vdW-DF2": -8.6, "RPBE": -12.8, "ωB97M-V on a cluster": -11.4}, "spread_in_decades": 2.8}, {"celsius": 600, "log10_per_second": {"r²SCAN+rVV10": -4.2, "HSE06-D3(BJ)": -5.4, "rev-vdW-DF2": -3.8, "RPBE": -6.4, "ωB97M-V on a cluster": -5.5}, "spread_in_decades": 1.7}]}, {"of": "From the path's start over the saddle. The molecule can desorb instead, so this doesn't rank gases by how readily they react.", "rates": [{"celsius": 25, "log10_per_second": {"r²SCAN+rVV10": -12.3, "HSE06-D3(BJ)": -15.2, "rev-vdW-DF2": -10.6, "RPBE": null, "ωB97M-V on a cluster": -15.1}, "spread_in_decades": 4.6}, {"celsius": 250, "log10_per_second": {"r²SCAN+rVV10": -2.0, "HSE06-D3(BJ)": null, "rev-vdW-DF2": null, "RPBE": null, "ωB97M-V on a cluster": null}}]}, {"of": "Backwards from the path's end over the saddle.", "rates": [{"celsius": 25, "log10_per_second": {"r²SCAN+rVV10": -28.9, "HSE06-D3(BJ)": -29.1, "rev-vdW-DF2": -25.2, "RPBE": -24.3, "ωB97M-V on a cluster": -33.6}, "spread_in_decades": 8.4}, {"celsius": 250, "log10_per_second": {"r²SCAN+rVV10": -10.9, "HSE06-D3(BJ)": -11.0, "rev-vdW-DF2": -8.8, "RPBE": -8.3, "ωB97M-V on a cluster": -13.6}, "spread_in_decades": 4.8}, {"celsius": 600, "log10_per_second": {"r²SCAN+rVV10": -1.3, "HSE06-D3(BJ)": -1.4, "rev-vdW-DF2": 0.0, "RPBE": 0.3, "ωB97M-V on a cluster": -2.9}, "spread_in_decades": 2.9}]}]}, "notes": ["A separate search over sites and conformers found no product of this equation alone that lies more than 0.05 eV below this path's."], "states": {"about": "All of these are r²SCAN+rVV10's, unless a key names another method. An atom's number is its place in the cell, and a bonded neighbour is any atom within about 1.3 times the sum of the covalent radii, which at a saddle can be a mere contact. Energies count from the surface before the step, with any arriving gas far away. An imaginary wavenumber is from DFT's curvature along a direction that the optimiser's model gave, so its size is roughly a lower limit. Stiff vibrations are the harmonic ones above 1300 cm⁻¹, of the atoms around the reacting bonds alone. A slab's gap and edges are those of the whole thin slab at its k-points, surface states and underside included, so they aren't the material's own. Those points omit Γ, so they can overstate even the slab's gap, and serve only to compare states. Where a molecule has no bound empty level, its LUMO is a state of its box. The dipole is the whole cell's, and is positive where its positive end is on top. Bader's charges are left out where their basins were doubtful, and on a slab with covalent bonds between like atoms, where their signs can mislead. Hirshfeld's are on another scale, and are usually several times smaller. ", "in_order": [{"state": "the surface before the step", "is": "a minimum", "lengths_Å": {"Si49–Si52": 2.41}, "stiff_vibrations_per_cm": [1434, 1437, 2143, 3012, 3097, 3102], "bonded_neighbours_Å": {"Si49": "C80 1.88, Si41 2.36, Si48 2.36, Si52 2.41", "Si52": "H75 1.50, Si44 2.35, Si43 2.35, Si49 2.41"}, "hirshfeld_charges_e": {"Si49": 0.12, "Si52": 0.07}, "gap_eV": {"r²SCAN+rVV10": 1.68, "HSE06-D3(BJ)": 2.11}, "band_edges_from_the_vacuum_eV": {"r²SCAN+rVV10": {"highest_filled": -5.09, "lowest_empty": -3.41}, "HSE06-D3(BJ)": {"highest_filled": -5.35, "lowest_empty": -3.24}}, "dipole_e_Å": 0.15}, {"state": "the arriving gas", "is": "a molecule of HF", "lengths_Å": {"F84–H85": 0.92}, "stiff_vibrations_per_cm": [4055], "bonded_neighbours_Å": {"F84": "H85 0.92", "H85": "F84 0.92"}, "hirshfeld_charges_e": {"F84": -0.22, "H85": 0.22}, "homo_lumo_gap_eV": {"r²SCAN+rVV10": 9.72, "HSE06-D3(BJ)": 10.73}}, {"state": "the path's start", "is": "a minimum", "energy_eV": -0.2, "lengths_Å": {"Si49–F84": 3.77, "Si52–H85": 2.67, "F84–H85": 0.93, "Si49–Si52": 2.42}, "stiff_vibrations_per_cm": [1431, 1440, 2044, 3013, 3094, 3119, 3758], "bonded_neighbours_Å": {"Si49": "C80 1.88, Si41 2.36, Si48 2.36, Si52 2.42", "Si52": "H75 1.51, Si44 2.35, Si43 2.36, Si49 2.42", "F84": "H85 0.93", "H85": "F84 0.93"}, "hirshfeld_charges_e": {"Si49": 0.12, "Si52": 0.07, "F84": -0.19, "H85": 0.15}, "gap_eV": {"r²SCAN+rVV10": 1.68, "HSE06-D3(BJ)": 2.11}, "dipole_e_Å": -0.04}, {"state": "the saddle", "is": "a saddle", "energy_eV": 1.36, "lengths_Å": {"Si49–F84": 2.08, "Si52–H85": 1.86, "F84–H85": 1.11, "Si49–Si52": 3.1}, "angles_deg": {"H85–F84–Si49": 73, "Si52–Si49–F84": 66, "F84–H85–Si52": 173, "Si49–Si52–H85": 40}, "imaginary_wavenumber_per_cm": 627, "stiff_vibrations_per_cm": [1381, 1423, 1429, 2101, 3015, 3096, 3114], "bonded_neighbours_Å": {"Si49": "C80 1.87, F84 2.08, Si48 2.35, Si41 2.38", "Si52": "H75 1.50, H85 1.86, Si44 2.33, Si43 2.34", "F84": "H85 1.11, Si49 2.08", "H85": "F84 1.11, Si52 1.86"}, "hirshfeld_charges_e": {"Si49": 0.23, "Si52": 0.04, "F84": -0.14, "H85": 0.04}, "gap_eV": {"r²SCAN+rVV10": 1.72, "HSE06-D3(BJ)": 2.15}, "dipole_e_Å": 0.02}, {"state": "the path's end", "is": "a minimum", "energy_eV": -1.2, "lengths_Å": {"Si49–F84": 1.62, "Si52–H85": 1.48, "F84–H85": 2.38, "Si49–Si52": 4.14}, "stiff_vibrations_per_cm": [1424, 1427, 2147, 2228, 3016, 3095, 3126], "bonded_neighbours_Å": {"Si49": "F84 1.62, C80 1.86, Si41 2.35, Si48 2.35", "Si52": "H85 1.48, H75 1.49, Si44 2.35, Si43 2.35", "F84": "Si49 1.62", "H85": "Si52 1.48"}, "hirshfeld_charges_e": {"Si49": 0.27, "Si52": 0.13, "F84": -0.17, "H85": -0.07}, "gap_eV": {"r²SCAN+rVV10": 1.72, "HSE06-D3(BJ)": 2.16}, "dipole_e_Å": 0.09}]}, "structures": {"about": "Positions in Å of the reacting groups and the atoms that hold them, with the vacuum along +z. The minima and saddles are r²SCAN+rVV10's. The slab is periodic in its plane, so two bonded atoms may be printed a cell apart.", "the path's start": "Si41 4.15 6.71 13.71; Si43 4.00 1.43 13.73; Si44 6.73 4.16 13.72; Si48 1.44 4.00 13.74; Si49 3.21 4.96 14.98; Si52 4.91 3.25 14.91; H75 5.33 2.87 16.31; C80 2.73 5.49 16.72; F84 3.17 2.39 17.74; H85 3.98 2.52 17.30", "the saddle": "Si41 4.17 6.68 13.72; Si43 4.02 1.43 13.73; Si44 6.74 4.16 13.71; Si48 1.40 4.01 13.73; Si49 2.88 5.23 15.09; Si52 5.11 3.08 14.98; H75 5.79 2.45 16.17; C80 2.15 6.42 16.34; F84 2.85 3.90 16.70; H85 3.74 3.66 16.09", "the path's end": "Si41 4.12 6.76 13.72; Si43 4.03 1.40 13.75; Si44 6.76 4.12 13.75; Si48 1.38 4.04 13.72; Si49 2.78 5.38 15.06; Si52 5.71 2.44 15.02; H75 6.77 1.39 15.06; C80 1.97 6.31 16.45; F84 3.77 4.33 15.81; H85 5.42 2.74 16.44"}, "run_times": ["relaxations with the learned potential PET-MAD and D3(BJ) (83 atoms): 53 s on 8 vCPUs (AMD EPYC).", "search for the step's paths with the learned potential PET-MAD and D3(BJ) (85 atoms): 3,155 s on 16 vCPUs (Intel Xeon).", "starts for a second search with the learned potential PET-MAD and D3(BJ) (85 atoms): 157 s on 8 vCPUs (AMD EPYC).", "searches for saddles and their ends with a learned potential, and not DFT (85 atoms): 22 s on one shared H100.", "single points on a second search's paths with the learned potential PET-MAD and D3(BJ) (85 atoms): 38 s on 4 vCPUs (AMD EPYC).", "search for the lowest product with the learned potential PET-MAD and D3(BJ) (85 atoms): 303 s on 16 vCPUs (AMD EPYC).", "first guesses at the step's saddles with the learned potential PET-MAD and D3(BJ) (85 atoms): 308 s on 16 vCPUs (AMD EPYC).", "relaxations with a learned potential, and not DFT (85 atoms): 23 s on one shared H100.", "checks of the proposed structures with the learned potential PET-MAD and D3(BJ) (85 atoms): 18 s on 8 vCPUs (AMD EPYC).", "single points of a molecule or a capped cluster in HSE06-D3(BJ), ωB97M-V, r²SCAN+rVV10, in a triple-zeta basis, in PySCF, 4 runs (26 to 28 atoms): 197 to 320 s each on 16 vCPUs (AMD EPYC, Intel Xeon).", "single points of a molecule or a capped cluster in HSE06-D3(BJ), ωB97M-V, r²SCAN+rVV10, in a triple-zeta basis, in PySCF (2 atoms): 10 s on 8 vCPUs (AMD EPYC)."]}